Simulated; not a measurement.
{"formula": "Ag2CdSiTeSe3", "space_group": "Cm", "property": "point defect", "of": {"defect": "Si vacancy"}, "method": {"name": "r²SCAN+rVV10 supercell at one k-point, searched from several starting structures in PBEsol, corrected for its size, and set against HSE06's band edges", "program": "VASP 6.6.1, with our DFT code for the band edges and the permittivity, and pydefect 0.10.1 for the correction"}, "notes": ["Charges from +2 to −4 were calculated, in a supercell of 48 atoms whose images lie 11.1 Å apart. There, at one mean-value k-point, away from Γ, VASP relaxed 45 defect structures with PBEsol, and then, with r²SCAN+rVV10, the best at each charge that the defect held. A relaxation stops, often at its first step in the second functional, once it is predicted to gain under 4 meV more in the first or 8 meV in the second, and that gain is counted. One that runs out of steps may have up to 50 meV left. The size correction (after Kumagai and Oba) uses a static permittivity of 9.7 to 11.2 by axis.", "The remaining notes are on the crystal's structure and ground state.", "r²SCAN+rVV10 puts Cu's and Ag's filled d levels too high, so such a compound's gap is typically 0.6 to 1.1 eV too narrow, and can close."], "caution": "Some of these results are doubtful; see the notes after them.", "structure": {"cell": {"a": 8.453, "b": 8.272, "c": 7.328, "beta": 124.04}, "sites": [["Ag", "4b", 0, 0.2284, 0], ["Cd", "2a", 0.4725, 0, 0.4823], ["Si", "2a", 0.965, 0, 0.4795], ["Te", "2a", 0.3234, 0, 0.7419], ["Se", "2a", 0.8543, 0, 0.7006], ["Se", "4b", 0.3675, 0.2787, 0.2518]], "relaxed_in": "r²SCAN+rVV10", "starting_structure": "a calculated one from the Open Quantum Materials Database"}, "values": {"host_band_gap_eV": 1.21, "stable_charges": null, "transition_levels": [{"charges": "+2/0", "above_valence_band_eV": 0.27, "below_conduction_band_eV": 0.94}, {"charges": "0/-1", "above_valence_band_eV": null, "below_conduction_band_eV": null}, {"charges": "-1/-2", "above_valence_band_eV": null, "below_conduction_band_eV": null}], "formation_energy_with_fermi_level_at_valence_band_top_eV": {"+2": 1.31, "+1": 1.74, "0": 1.84, "-1": null, "-2": null, "-3": null, "-4": null}, "formation_energy_with_fermi_level_in_mid_gap_eV": 1.84, "growth_for_these_energies": {"favours_the_defect": "most", "chemical_potentials_from_elements_at_0_K_eV": {"Si": -1.03}, "in_equilibrium_with": ["the phases into which the crystal would decompose, in its place", "elemental Te", "solid Ag₂Te from the Materials Project", "solid SiSe₂ (structure by analogy)", "solid Ag₈SiSe₆ from Alexandria"]}, "opposite_growth": {"chemical_potentials_from_elements_at_0_K_eV": {"Si": -0.09}, "in_equilibrium_with": ["the phases into which the crystal would decompose, in its place", "elemental Ag", "solid Ag₂Te from the Materials Project", "solid SiSe₂ (structure by analogy)", "solid Cd₄SiSe₆ from the Materials Project", "solid CdTe from the Materials Project"], "adds_to_formation_energy_eV": 0.94}, "capture_of_a_carrier": {"charge_before": 2, "captures": "electron", "zero_phonon_line_eV": 0.78, "relaxation_energy_eV": 0.49, "mean_phonon_energy_meV": 16, "huang_rhys_factor": 31.0, "classical_barrier_to_nonradiative_capture_eV": 0.04, "emission_peak_if_radiative_eV": null, "emission_width_at_300_K_eV": null}}, "ground_state": {"method": "r²SCAN+rVV10", "program": "our DFT code", "energy_above_hull_meV_per_atom": 62, "magnetic_order": "none"}, "notes_on_the_results": {"notes": ["Aligned by the mean electrostatic potential, HSE06's valence-band top lies 0.34 eV below r²SCAN+rVV10's, and its conduction-band bottom 0.22 eV above r²SCAN+rVV10's, whose gap is 0.65 eV with the supercell's settings. These values leave out spin–orbit coupling, which hardly changes the ground state's gap. Unless it is said below, a deep level stays put while those edges move, so its depth changes by that edge's shift.", "The level (+2/0) takes more than one electron at once (negative U), and there the charge +1 lies 0.16 eV higher.", "At a charge of −2, with two unpaired electrons and 47% of the atoms' spin on one Te and three Se, its 3 nearest Se (at first 2.29 Å away) move by up to 0.3 Å inwards, and its nearest Te (at first 2.52 Å away) moves about 0.5 Å inwards. At a charge of −1, with one unpaired electron and 35% of the atoms' spin on one Te, its 3 nearest Se (at first 2.29 Å away) move by up to 0.6 Å inwards, and its nearest Te (at first 2.52 Å away) moves about 0.3 Å inwards. At a charge of 0, one Te atom nearby moves 2.3 Å, into the empty site, and then has 3 Se at 2.58 to 2.65 Å. At a charge of +2, one Te atom nearby moves 2.4 Å, into the empty site, and then has 3 Se at 2.54 to 2.57 Å.", "At a charge of −4 it or the atoms near it can rearrange, but the best such structure that was found seems to miss being stable by 0.67 eV (which isn't settled) where it comes nearest: its 3 nearest Se (at first 2.29 Å away) move about 0.15 Å inwards, and its nearest Te (at first 2.52 Å away) moves about 0.3 Å inwards.", "These energies put the crystal 62 meV per atom above its competing phases of other formulas, so it is taken as level with them, which narrows the chemical potentials' range or fixes them.", "At a charge of +2 the defect can capture an electron from the conduction-band bottom, which frees 0.78 eV. The atoms then move, by 6.7 amu^½ Å in mass-weighted distance, and give 0.49 eV to phonons, so the emission peaks at 0.29 eV. Of that relaxation, 0.09 eV is the correction for the cell's size, mostly for the ions' polarisation beyond it. The motion and its forces are only those within the cell. By the forces that set off that motion, the phonons' mean energy is 16 meV, and so the Huang–Rhys factor is 31. That makes the band 0.21 eV wide at half its height in the cold, and 0.38 eV at 300 K. The two states' parabolas cross 0.04 eV up, which is the classical barrier to capture without light. Any error in HSE06's gap passes into these energies. This capture is at the level (+2/+1), 0.43 eV above the valence-band top and 0.78 eV below the conduction-band bottom. That isn't among the levels above, since the state at a charge of +1 seems to miss being stable by 0.16 eV (which isn't settled) where it comes nearest. In that state, with one unpaired electron and 80% of the atoms' spin on one Te and three Se, one Te atom nearby moves 2.7 Å, into the empty site, and then has 3 Se at 2.63 to 2.69 Å. Stiff modes rule the phonons' mean energy, so the Huang–Rhys factor is a lower bound. By these energies so much of what the capture frees goes to phonons that it would hardly give light, so its peak and width are only for information. In our tests in GaN, this method's emission peaks were 0.15 to 0.9 eV too low.", "At a charge of +2 at least one starting structure didn't settle, or rearranged the whole cell, and is left out. At a charge of −2 or above, the vacancy's holes can bond the anions around it in many ways. So further starting structures brought those anions together, or moved one towards the empty site. The most promising new structures, if any, were also relaxed in r²SCAN+rVV10, and count where it finds them clearly lower. A still lower one isn't ruled out. The spin isn't settled, since with three unpaired electrons the charge of −1 lies only about 0.15 eV higher than with one; and with no unpaired electrons the charge of −2 lies only about 0.08 eV higher than with two. That near the valence-band top, and at so high a charge, (+2/0) may not lie in the gap at all, given the error of the correction for the cell's size.", "This method gives each carrier all of its band edge's move from r²SCAN to HSE06, or none of it, though a carrier may really take a part. Carriers that several atoms near the defect share are given none, which may leave the calculated state too low at a charge of 0, −1, −2 and −3. So the energy at a charge of −1 or −2 turns on that, and isn't settled. That leaves the list of stable charges and the levels (0/−1) and (−1/−2) unsettled.", "These numbers aren't settled, and are only for information. With the Fermi level at the valence-band top, the formation energy came out at 2.69 eV at a charge of −1 and 3.59 eV at −2.", "No growth is in equilibrium with so unstable a crystal. Its own atoms' chemical potentials are on average 0.06 eV higher than those that are used, and one element's may be many times that, which would shift the formation energies, but not the levels.", "The size correction reaches 3.3 eV, so the energy at a charge of −3 and −4 is less sure. The level (+2/0) lies inside r²SCAN's own valence band, and would leave the gap if it moved with that edge to HSE06's. Each charge's spin was chosen at a k-point that splits degenerate levels, and in PBEsol unless another came close there, so a higher one may be the true one. At a charge of 0 and +2 it has in effect become Te on Si's site beside a vacancy of Te. No barrier to that change was calculated, so a plain vacancy may persist, with other levels. Only the nearest neighbours are listed, so longer bonds may be left out.", "Separate calculations, on this crystal or similar ones, suggest that, at a charge of −3 or −4, the vacancy may have a lower structure than this search found, in which an atom of another element has left its own site for the empty one. So the values that this is estimated to change most aren't given, and others may be off by some tenths of an eV. The other values and notes are for the structures that were found, which may persist behind a barrier that wasn't calculated."], "on_the_method": {"known_error": "This sort of defect wasn't checked systematically, but donors' levels deeper than 0.1 eV were 0.4 eV from measured ones on average, and anion vacancies' 0.6 eV; formation energies were 0.5 eV off for Schottky and Frenkel pairs, nearly all in halides, and a like calculation of neutral oxygen vacancies was 0.8 eV off."}}, "run_times": {"this_property": ["Our DFT code, r²SCAN single point, 2 runs (8 atoms): 11 s (45 k-points) and 22 s (180 k-points) on 4 vCPUs (AMD EPYC).", "Our DFT code, r²SCAN single point with band energies (8 atoms, 120 k-points, bands at 195 k-points): 22 s on 16 vCPUs (AMD EPYC).", "Our DFT code, r²SCAN single point with band energies, 2 runs (8 atoms, 120 k-points, bands at 15 k-points): 28 to 32 s each on 4 vCPUs (Intel Xeon).", "Our DFT code, HSE06 single point with band energies (8 atoms, 75 k-points, bands at 1 k-point): 80 s on 16 vCPUs (AMD EPYC).", "Our DFT code, r²SCAN single point with band energies (8 atoms, 100 k-points, bands at 4 k-points): 17 s on 4 vCPUs (AMD EPYC).", "Our DFT code, r²SCAN DFPT Γ-point phonons, permittivity and Born charges with their ground state (8 atoms, 180 k-points, further k-points of its own for the field's response): 2.6 min on 16 vCPUs (AMD EPYC).", "pydefect, finite-size charge corrections, 46 runs: 2 to 4 s each on 4 vCPUs (AMD EPYC), summing to 2.1 min.", "Its runs, timed or not, include those on the perfect crystal, and any on an element, but not those behind its hull of competing phases."]}}